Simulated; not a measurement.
{"formula": "Pt4Ge3Si", "space_group": "Pm", "property": "Bader charges", "method": {"name": "r²SCAN, with Bader's analysis of the density", "program": "our DFT code", "known_error": "In our tests on over 100 crystals, our DFT code's and VASP's mean charges of an element differed by 0.01 e in the median, and by about 0.3 e at most, in perchlorates, where our DFT code's match a calculation with all the electrons."}, "notes": ["Sites are numbered by element in the order of the structure's list, and are given only where an element's atoms differ by 0.05 e or more.", "A Bader charge is not an oxidation state: in a salt it's usually smaller, and in an alloy it also counts how the atoms share the space.", "Our own script averages the atoms' charges, and gives any maximum of the density on a bond between two like atoms of a non-metal or metalloid to those atoms.", "Electrons between the atoms, as in an electride, count as an atom's unless the density has a maximum there.", "The values leave out spin–orbit coupling."], "structure": {"cell": {"a": 5.742, "b": 3.679, "c": 6.094, "beta": 90.15}, "sites": [["Pt", "1a", 0, 0, 0], ["Pt", "1a", 0.4855, 0, 0.1043], ["Pt", "1b", 0.006, 0.5, 0.6256], ["Pt", "1b", 0.4973, 0.5, 0.5052], ["Ge", "1a", 0.1807, 0, 0.3962], ["Ge", "1a", 0.6826, 0, 0.7236], ["Ge", "1b", 0.8098, 0.5, 0.2227], ["Si", "1b", 0.3112, 0.5, 0.8932]], "relaxed_in": "r²SCAN", "starting_structure": "a calculated one from the Open Quantum Materials Database"}, "values": {"mean_charges_e": {"Pt": -0.76, "Ge": 0.62, "Si": 1.18}, "charges_of_unlike_sites_e": {"Pt1": -0.66, "Pt2": -0.88, "Pt3": -0.78, "Pt4": -0.71, "Ge1": 0.62, "Ge2": 0.66, "Ge3": 0.57}, "mean_basin_volumes_Å3": {"Pt": 19.3, "Ge": 13.6, "Si": 10.8}}, "ground_state": {"method": "r²SCAN", "program": "our DFT code", "energy_above_hull_meV_per_atom": 22, "magnetic_order": "none"}, "run_times": {"this_property": ["Our DFT code, r²SCAN single point with Bader charges (8 atoms, 672 k-points): 25 s on 16 vCPUs (AMD EPYC)."]}}